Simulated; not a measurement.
{"formula": "Sc4IrPt2", "space_group": "R-3m", "property": "Mössbauer parameters", "of": {"nucleus": "193Ir"}, "method": {"name": "r²SCAN", "program": "dft", "known_error": "These runs use's own PAW data, which differ from the ground state's."}, "notes": ["Spin–orbit coupling is left out, which can move the gradients at and beside Ir and Pt. In our tests it moved some heavy elements' by next to nothing, and Bi's in Bi₂Se₃ by over half."], "structure": {"cell": {"a": 4.562, "c": 22.37}, "sites": [["Sc", "6c", 0, 0, 0.1257], ["Sc", "6c", 0, 0, 0.3764], ["Ir", "3a", 0, 0, 0], ["Pt", "6c", 0, 0, 0.2505]], "relaxed_in": "r²SCAN", "starting_structure": "a calculated one from the Alexandria database"}, "values": {"sites": {"Ir": {"isomer_shift_mm_per_s": 1.35, "quadrupole_splitting_mm_per_s": 0.08}}}, "ground_state": {"method": "r²SCAN", "program": "dft", "energy_above_hull_meV_per_atom": 0, "magnetic_order": "none"}, "notes_on_the_results": {"notes": ["The parameters are for atoms at rest. Velocities are for the γ ray of 73 keV. The splitting has the sign of eQVzz, for the ground level's tabulated quadrupole moment Q of +751 mb (Stone, IAEA, INDC(NDS)-0833, 2021).", "At Ir, a coarser mesh of k-points changes the quadrupole splitting by 0.03 mm/s.", "So its gradient, in 10²¹ V/m², isn't given as a value: Vzz = +0.52 along c (towards a neighbouring Sc) and η = 0.", "By Löwdin's projections in the DFT code, Ir's d orbitals hold 8.15 electrons, and dxy + dx²−y² − (dxz + dyz)/2 − dz² is +0.02, with z along the axis of Vzz. These counts move charge from anions to cations, so they compare only between sites with like neighbours, and to about 0.03 electron. A positive imbalance makes Vzz more positive, but uneven p orbitals, which aren't counted, often outweigh it.", "The isomer shift is against Ir metal, from the density at the nucleus by a straight line that is fitted to the measured shifts of 7 sites. So few sites make the known error itself unsure, and five of them are complex ions, which we calculated in salts of our own choice."]}, "run_times": {"this_property": ["r²SCAN single point with electric field gradients (7 atoms, 2,916 k-points): 44 s on 4 vCPUs (Intel Xeon).", "r²SCAN single point with electric field gradients on a coarser k-mesh as a check (7 atoms, 1,372 k-points): 51 s on 4 vCPUs (Intel Xeon).", "r²SCAN single point (7 atoms, 864 k-points): 19 s on 4 vCPUs (AMD EPYC).", "Together these used 7.6 vCPU-minutes."]}}